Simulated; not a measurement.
{"formula": "Na2MgGeSe4", "space_group": "I-42m", "property": "electric field gradients and quadrupole couplings", "method": {"name": "r²SCAN", "program": "dft", "known_error": "In our tests on 74 crystals, 83 quadrupole couplings of various elements lay typically 10% from the measured ones, and within 25% four times in five, though small ones can be far off."}, "notes": ["The gradients are for atoms at rest. Vzz is the tensor's principal value of largest size. A coupling is the size of eQVzz/h, for the isotope's tabulated quadrupole moment Q (Stone, IAEA, INDC(NDS)-0833, 2021).", "The remaining notes are on the crystal's structure and ground state.", "The gap in r²SCAN is typically 20 to 30% too narrow, by our tests."], "caution": "Some of these results are doubtful; see the notes after them.", "values": {"sites": {"Na": {"Vzz_1e21_V_per_m2": -0.46, "asymmetry": 0.99, "isotope": "23Na", "quadrupole_coupling_size_MHz": 1.15, "highest_NQR_line_MHz": 0.66}, "Mg": {"Vzz_1e21_V_per_m2": -0.98, "asymmetry": 0.0, "isotope": "25Mg", "quadrupole_coupling_size_MHz": 4.71, "highest_NQR_line_MHz": 1.41}, "Ge": {"Vzz_1e21_V_per_m2": -0.84, "asymmetry": 0.0, "isotope": "73Ge", "quadrupole_coupling_size_MHz": 4.0, "highest_NQR_line_MHz": 0.666}, "Se": {"Vzz_1e21_V_per_m2": 32.7, "asymmetry": 0.16}}}, "structure": {"cell": {"a": 7.603, "c": 6.588}, "sites": [["Na", "4c", 0, 0.5, 0], ["Mg", "2a", 0, 0, 0], ["Ge", "2b", 0, 0, 0.5], ["Se", "8i", 0.1735, 0.1735, 0.2775]], "relaxed_in": "r²SCAN", "starting_structure": "a calculated one from the Alexandria database"}, "ground_state": {"method": "r²SCAN", "program": "dft", "energy_above_hull_meV_per_atom": 19, "magnetic_order": "none"}, "notes_on_the_results": {"notes": ["Where the asymmetry is near 1, Vzz's sign and axis say little."]}, "run_times": {"this_property": ["r²SCAN single point with electric field gradients (8 atoms, 192 k-points): 21 s on 4 vCPUs (Intel Xeon)."]}}